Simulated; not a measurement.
{"formula": "HgIn4P4S", "space_group": "R3m", "property": "surface energy and band edges", "of": {"face": "(0 0 0 1)", "terminations": ["P, with In at 0.83 Å, P at 3.39 Å, In at 4.23 Å, P at 6.79 Å, In at 7.63 Å and P at 10.19 Å beneath it as cut", "Hg, with S at 1.08 Å beneath it as cut"]}, "method": {"name": "r²SCAN+rVV10 on a slab", "program": "dft"}, "notes": ["The cut breaks 6.7 Hg–P (2.46 Å) bonds per nm², for the two new faces together.", "The slab's two sides differ, so its energy and stress are their means, and any pair of numbers is in the order of the terminations.", "The slab is bare and stoichiometric. A learned potential (PET-OMat) chose its cut.", "The values leave out spin–orbit coupling.", "The remaining notes are on the crystal's structure and ground state.", "Without spin–orbit coupling, a narrow gap in r²SCAN+rVV10 of a compound of Sb, Te, Hg or Tl can be too wide as well as too narrow."], "caution": "Some of these results are doubtful; see the notes after them.", "values": {"mean_surface_energy_J_per_m2": null, "ionisation_energy_eV": null, "electron_affinity_eV": null}, "structure": {"cell": {"a": 4.158, "c": 51.099}, "sites": [["Hg", "3a", 0, 0, 0], ["In", "3a", 0, 0, 0.1974], ["In", "3a", 0, 0, 0.3976], ["In", "3a", 0, 0, 0.5969], ["In", "3a", 0, 0, 0.7975], ["P", "3a", 0, 0, 0.0481], ["P", "3a", 0, 0, 0.2474], ["P", "3a", 0, 0, 0.4477], ["P", "3a", 0, 0, 0.8475], ["S", "3a", 0, 0, 0.6455]], "relaxed_in": "r²SCAN+rVV10", "starting_structure": "a calculated one, made by putting other elements into a structure from the Materials Project or the Crystallography Open Database and relaxing it with the learned potential PET-OMat", "slab": {"atoms": 40, "thickness_A": 34.1, "surface_cell": {"a": 4.16, "b": 7.2, "gamma": 90.0}}}, "ground_state": {"method": "r²SCAN+rVV10", "program": "dft", "energy_above_hull_meV_per_atom": 26, "magnetic_order": "none"}, "notes_on_the_results": {"notes": ["As cut, the slab has an electric field inside, from a polar cut or from charge that passes between its sides, and it wasn't relaxed. Another termination of this face needn't have one. Such a field tilts a slab's levels, and makes its energy depend on its thickness. So its figures are unreliable, and none is given as a value."], "on_the_method": {"known_error": "None applies, since it gives no value."}}, "run_times": {"this_property": ["The learned potential PET-OMat, first guess at the structure, which DFT may not use (10 atoms): 15 s on 4 vCPUs (AMD EPYC).", "The learned potential PET-OMat, screening and relaxations of candidate slabs, 5 runs (at most 128 atoms): from 35 s (1 face) to 7.9 min (14 faces) on 16 vCPUs, summing to 13 min.", "r²SCAN+rVV10 relaxation in a fixed cell, 4 runs (cell with vacuum): from 65 s (50 atoms, 6 k-points, 5 steps) to 2.7 min (80 atoms, 6 k-points, 7 steps) on 16 vCPUs (AMD EPYC), summing to 7.5 min.", "r²SCAN+rVV10 single point, 30 runs: from 16 s (10 atoms, 119 k-points) to 14 min (100 atoms, 28 k-points, cell with vacuum) on 16 vCPUs (AMD EPYC), summing to 77 min.", "r²SCAN+rVV10 single point (10 atoms, 136 k-points): 42 s on 4 vCPUs (AMD EPYC).", "r²SCAN+rVV10 single point with band energies, 2 runs (80 atoms, cell with vacuum): 2.6 min (7 k-points, bands at 15 k-points) and 3.5 min (8 k-points, bands at 17 k-points) on 16 vCPUs (AMD EPYC).", "r²SCAN+rVV10 single point with band energies (10 atoms, 100 k-points, bands at 1 k-point): 13 s on 4 vCPUs (AMD EPYC).", "HSE06 single point with band energies (10 atoms, 100 k-points, bands at 1 k-point): 56 s on 16 vCPUs (AMD EPYC).", "HSE06 single point, 2 runs (50 atoms, cell with vacuum): 18 min (3 k-points) and 41 min (4 k-points) on 16 vCPUs (AMD EPYC).", "Together these used 44 vCPU-hours.", "These runs were for 9 cuts of its faces together."]}}